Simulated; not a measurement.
{"formula": "C18H10CuN4O4", "space_group": "P-1", "property": "relaxed structure and formation energy", "method": {"name": "r²SCAN+rVV10", "program": "dft", "known_error": "On molecular and organic crystals with hydrogen in our tests, none with a Hubbard U, it put 14 formation energies 0.1 eV per atom below their measured enthalpies, and made volumes 5% too small, on average. Its competing phases and elements may have used any of our builds. Put on one zero, their energies agreed within 0.13 meV per atom in nine of ten, but about one magnetic run in fifty ended in another state."}, "notes": ["The hull is built from a list of measured and predicted phases of these elements, in the same method. Most of those were relaxed by a learned potential and then loosely by DFT, which in a few left the potential's cell as it was.", "In our tests the cohesive energies of 22 transition metals missed by 0.4 eV per atom on average, and a compound carries its elements' errors in proportion.", "The formation energy leaves out zero-point energy, which matters with so much hydrogen.", "An organic compound can lie far above the hull and still keep, since its bonds change only over high barriers.", "The groups are judged by their atoms' distances, and leave out bonds to metals.", "A label such as C1 counts that element's sites, in the structure's order.", "The formation energy is relative to fcc Cu, graphite, O₂ molecules, N₂ molecules and H₂ molecules.", "Our list of phases has no other structure of this formula, so none was compared.", "r²SCAN binds monovalent Cu in oxides too weakly against divalent Cu and the metal, by about 0.1 eV for each Cu atom in our test against measurement. So it makes Cu₂O unstable against CuO and Cu, though the real one is stable.", "Without a U, the gap in r²SCAN+rVV10 of a compound with moments on an open d shell can be several times too narrow.", "r²SCAN+rVV10 can choose the wrong magnetic order, or give one to a crystal that really has none."], "caution": "Some of these results are doubtful; see the notes after them.", "structure": {"cell": {"a": 6.726, "b": 8.203, "c": 13.699, "alpha": 103.65, "beta": 95.37, "gamma": 93.64}, "sites": [["Cu", "2i", 0.0989, 0.5311, 0.4053], ["C", "2i", 0.0162, 0.5798, 0.8034], ["C", "2i", 0.0199, 0.1969, 0.4484], ["C", "2i", 0.0175, 0.0829, 0.5174], ["C", "2i", 0.0306, 0.7187, 0.9834], ["C", "2i", 0.0506, 0.8504, 0.1502], ["C", "2i", 0.1266, 0.0752, 0.8688], ["C", "2i", 0.1148, 0.6097, 0.9012], ["C", "2i", 0.1488, 0.2071, 0.0354], ["C", "2i", 0.169, 0.3492, 0.2151], ["C", "2i", 0.2567, 0.4128, 0.7361], ["C", "2i", 0.2518, 0.2416, 0.137], ["C", "2i", 0.2908, 0.5313, 0.9145], ["C", "2i", 0.3614, 0.4304, 0.8317], ["C", "2i", 0.3795, 0.7953, 0.406], ["C", "2i", 0.4295, 0.1721, 0.1622], ["C", "2i", 0.4242, 0.3259, 0.3346], ["C", "2i", 0.485, 0.7847, 0.7385], ["C", "2i", 0.4976, 0.043, 0.5477], ["O", "2i", 0.0197, 0.8547, 0.6435], ["O", "2i", 0.0721, 0.356, 0.4938], ["O", "2i", 0.32, 0.7094, 0.4671], ["O", "2i", 0.338, 0.7555, 0.3128], ["N", "2i", 0.0885, 0.4847, 0.7221], ["N", "2i", 0.1286, 0.7479, 0.0768], ["N", "2i", 0.2261, 0.1028, 0.9599], ["N", "2i", 0.2558, 0.3901, 0.3113], ["H", "2i", 0.0442, 0.1373, 0.5982], ["H", "2i", 0.1848, -0.0091, 0.8067], ["H", "2i", 0.1293, 0.8743, 0.2258], ["H", "2i", 0.3114, 0.3396, 0.6689], ["H", "2i", 0.3667, 0.5535, 0.9903], ["H", "2i", 0.3462, 0.8313, 0.7144], ["H", "2i", 0.4109, -0.009, 0.5979], ["H", "2i", 0.4961, 0.0867, 0.1036], ["H", "2i", 0.497, 0.3666, 0.8371], ["H", "2i", 0.4885, 0.36, 0.4131]], "relaxed_in": "r²SCAN+rVV10", "before_relaxation": {"source": "a measured one from the Crystallography Open Database", "space_group": "P-1", "cell": {"a": 6.854, "b": 8.204, "c": 14.324, "alpha": 105.15, "beta": 98.85, "gamma": 94.75}, "sites": [["Cu", "2i", 0.1261, 0.4973, 0.4053], ["C", "2i", 0.0078, 0.602, 0.8053], ["C", "2i", 0.0215, 0.1974, 0.4516], ["C", "2i", 0.0227, 0.0834, 0.5167], ["C", "2i", 0.0425, 0.7167, 0.9848], ["C", "2i", 0.0795, 0.82, 0.1502], ["C", "2i", 0.0931, 0.1021, 0.8623], ["C", "2i", 0.1144, 0.6198, 0.8993], ["C", "2i", 0.1313, 0.2064, 0.0276], ["C", "2i", 0.1736, 0.3193, 0.2073], ["C", "2i", 0.2345, 0.4423, 0.7326], ["C", "2i", 0.2407, 0.2234, 0.1253], ["C", "2i", 0.2879, 0.5414, 0.9073], ["C", "2i", 0.3479, 0.4521, 0.8236], ["C", "2i", 0.3855, 0.7796, 0.4089], ["C", "2i", 0.4126, 0.1452, 0.1432], ["C", "2i", 0.4314, 0.2689, 0.3154], ["C", "2i", 0.4932, 0.8314, 0.762], ["C", "2i", 0.4991, 0.0466, 0.5452], ["O", "2i", 0.041, 0.8587, 0.6369], ["O", "2i", 0.0927, 0.3551, 0.4952], ["O", "2i", 0.3164, 0.7028, 0.4661], ["O", "2i", 0.3614, 0.724, 0.3192], ["N", "2i", 0.0681, 0.5139, 0.7226], ["N", "2i", 0.1485, 0.7296, 0.0761], ["N", "2i", 0.2006, 0.1125, 0.9474], ["N", "2i", 0.2686, 0.3429, 0.3005], ["H", "2i", 0.0572, 0.1319, 0.5843], ["H", "2i", 0.1336, 0.0389, 0.8062], ["H", "2i", 0.1475, 0.8332, 0.2136], ["H", "2i", 0.2769, 0.3831, 0.6761], ["H", "2i", 0.362, 0.5499, 0.9689], ["H", "2i", 0.3795, 0.8823, 0.7492], ["H", "2i", 0.4215, 0.0016, 0.5826], ["H", "2i", 0.4616, 0.0783, 0.0911], ["H", "2i", 0.4624, 0.399, 0.8277], ["H", "2i", 0.4972, 0.2846, 0.3796]]}}, "values": {"formation_energy_eV_per_atom": -0.156, "energy_above_hull_meV_per_atom": 247, "cohesive_energy_eV_per_atom": 5.48, "band_gap_eV": 1.67, "gap_is_direct": true, "least_direct_gap_eV": 1.67, "density_g_per_cm3": 1.87, "volume_Å3_per_atom": 9.84, "magnetic_order": "antiferromagnetic", "kind_of_order_is_decided_in_this_method": true, "net_moment_μB_per_formula_unit": 0.0, "covalent_groups_of_non_metals_per_formula_unit": {"C14H8N4": 1, "C4H2O4": 1}, "dimensions_of_bonding": 2, "is_polar": false, "nearest_neighbours_Å": {"C–H": 1.08, "C–O": 1.23, "C–N": 1.32, "C–C": 1.33, "Cu–N": 1.95}, "neighbours": {"Cu": "2 N at 1.95 and 2.03 Å and 3 O (1 at 1.98, 1 at 1.99 and 1 at 2.10 Å) [CuN₂O₃ trigonal bipyramid]", "C1, C4, C8 and C9": "1 N at 1.34 to 1.35 Å and 2 C at 1.40 to 1.45 Å", "C2 and C14": "2 O at 1.23 to 1.32 Å (123 to 125° apart) and 1 C at 1.48 to 1.49 Å", "C3, C12, C13, C15, C17 and C18": "1 H at 1.08 to 1.09 Å and 2 C at 1.33 to 1.49 Å (C–C–C 119 to 123°)", "C5, C6, C10 and C16": "1 H at 1.08 to 1.09 Å, 1 N at 1.32 to 1.33 Å and 1 C at 1.40 Å (N–C–C 121 to 123°)", "C7 and C11": "3 C at 1.40 to 1.45 Å", "O1 and O4": "1 C at 1.23 to 1.24 Å", "O2": "1 C at 1.32 Å and 2 Cu at 1.98 and 2.10 Å", "O3": "1 C at 1.29 Å and 1 Cu at 1.99 Å (C–O–Cu 114°)", "N1 and N4": "2 C at 1.32 to 1.35 Å (119 to 120° apart) and 1 Cu at 1.95 to 2.03 Å", "N2 and N3": "2 C at 1.32 to 1.35 Å (117° apart)", "H1, H2, H3, H4, H5, H6, H7, H8, H9 and H10": "1 C at 1.08 to 1.09 Å"}, "shortest_distances_of_other_pairs_Å": {"Cu–Cu": 3.16}, "lowest_mixture_of_other_formulas": [{"formula": "C", "share_of_atoms": 0.439}, {"formula": "NH4CH2O2N", "space_group": "Ibam", "share_of_atoms": 0.372, "formation_energy_eV_per_atom": -0.731, "structure_is_from": "the Materials Project"}, {"formula": "NH4HCO3", "space_group": "Pccn", "share_of_atoms": 0.135, "formation_energy_eV_per_atom": -0.965, "structure_is_from": "the Materials Project"}, {"formula": "N2", "space_group": "P4_2/mnm", "share_of_atoms": 0.027, "formation_energy_eV_per_atom": -0.047, "structure_is_from": "the Materials Project"}, {"formula": "Cu", "share_of_atoms": 0.027}], "energy_above_that_mixture_meV_per_atom": 247}, "measured": ["Measured at 292 K: a = 6.854 Å, b = 8.204 Å, c = 14.324 Å, α = 105.15°, β = 98.85° and γ = 94.75° (Acta Crystallographica E, 2006; COD 2209960). The relaxed volume is 4.4% smaller. In the measured cell, the relaxed fractional coordinates put the farthest atom 0.69 Å from its measured place. One Cu atom's 2 nearest N in the measured crystal lie at a mean of 2.09 Å, and in the relaxed one the same atoms lie at a mean of 1.99 Å. Either the calculation or the measurement may be at fault, since published coordinates are often much less sure than the cell."], "notes_on_the_results": {"notes": ["DFT reaches this structure both by itself and after a learned potential has taken the relaxation's first steps. No distortion of lower symmetry was looked for, except any that an order of spins or orbitals brings, so the crystal may be unstable against one.", "The crystal's relaxation moved far from the starting structure.", "Through its 3 O and 2 N, Cu shares an edge with 1 Cu. That count leaves out C.", "The strongest bonds, judged by their lengths, form layers, and the shortest contact between those is H–H at 2.04 Å. Between atoms other than H it is C–O at 3.08 Å.", "The band gap is direct, at the zone-boundary point k = (0, 0, 0.5). The valence bands are as high at the zone-boundary point k = (0.5, −0.5, 0.5), to within 0.01 eV. The conduction bands are as low at the zone-boundary point k = (0.5, −0.5, 0), to within 0.01 eV. Here k is in the reciprocal axes of the conventional cell."]}, "run_times": {"relaxation_and_ground_state": ["The learned potential PET-MAD, first guess at the structure, which DFT may not use (74 atoms): 71 s on 4 vCPUs (AMD EPYC).", "r²SCAN+rVV10 single point, 25 runs: from 9 s (74 atoms, 12 k-points, light settings) to 29 s (148 atoms, 8 k-points, spin-polarised, light settings) on 16 vCPUs (AMD EPYC), summing to 8.4 min.", "r²SCAN+rVV10 relaxation, 6 runs (74 atoms, spin-polarised): from 19 s (18 k-points, 2 steps) to 3.6 min (64 k-points, 8 steps) on 16 vCPUs (AMD EPYC), summing to 7.7 min.", "r²SCAN+rVV10 single point with band energies, 2 runs (74 atoms, 64 k-points, spin-polarised): 2.9 min (bands at 98 k-points) and 3.7 min (bands at 95 k-points) on 16 vCPUs (AMD EPYC).", "Together these used 6.1 vCPU-hours."]}}